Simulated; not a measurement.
{"material": "amorphous Si₈₈Y₁₂ oxide", "family": "silicate glasses and oxynitrides", "design": {"base": "Si", "second": "Y", "second_percent": 12, "third": null, "third_percent": 0, "fourth": null, "fourth_percent": 0, "nitrogen": 0}, "nominal_atomic_percent": {"O": 65.99, "Si": 29.93, "Y": 4.08}, "method": "One cell of this glass, which learned potentials quenched from the melt and DFT then relaxed. One cell's values scatter about the glass's. Springs kept the hot anions from pairing. So fast a quench leaves more disorder than a real glass has, and the composition may really crystallise or unmix. VASP then calculated the cells in r²SCAN+rVV10 at one k-point, without spin. A cell counts as relaxed if no force is over 0.15 eV/Å. A learned potential proposes how the ions follow a strain or a field, and directions in which it slides are pinned. That can leave one cell's modulus a fifth too high. The moduli are Voigt's averages, an upper bound. Neighbours are counted within 1.32 times the cation's usual distance to its three nearest anions, and their means are over the cations. The mean bond length averages each kind of bond's median. The formation energy is from the elements' crystals and molecules, whose runs had their own cutoff and k-meshes, with no correction. The electrons' responses are plain r²SCAN's. The spectrum is of independent electrons on a finer mesh, with the empty bands raised by HSE06's shift. Tauc's line is fitted where α is 30,000 to 200,000 per cm, and no gap is given where it ends well below the cells' lowest transitions. The index is at 633 nm, from ε∞ in a finite field, with that spectrum's dispersion.", "check_against_measurements": {"summary": "Against measurements on dense films and bulk glasses of oxides and oxynitrides, this method's mean error, and its root-mean-square error in a change, were: density 1% low and 5% (45 cases); Young's modulus 18% low and 21% (29 cases); index 1% high and 3% (34 cases); dielectric constant κ 3% low and 37% (76 cases); Tauc gap 13% low and 23% (31 cases, and 1 with no value). Over amorphous materials of all sorts, they were 1% high and 2% for 50 bond lengths, and 1% high and 13% for 53 coordination numbers. No formation energy or thermal conductivity was compared.", "properties": {"density": {"bar": "met", "least_change_taken_as_resolved": "12%"}, "Young's modulus": {"bar": "missed, with an error in a change of 21% (23% among films), against a bar of 11% and 64% for predicting no change", "least_change_taken_as_resolved": "26%"}, "refractive index": {"bar": "missed, with an error in a change of 4.1% among films, against a bar of 3.5% and 19% for predicting no change", "least_change_taken_as_resolved": "7%"}, "dielectric constant κ": {"bar": "missed, with an error in a change of 37% (45% among films), against a bar of 15% and 90% for predicting no change", "least_change_taken_as_resolved": "57%"}, "Tauc gap": {"bar": "missed, with an error in a change of 23%, against a bar of 9% and 39% for predicting no change", "least_change_taken_as_resolved": "26%"}, "mean bond length": {"bar": "missed, with an error in a change of 2.7% among films, against a bar of 2% and 22% for predicting no change", "least_change_taken_as_resolved": "4%"}, "mean coordination number": {"bar": "missed, with an error in a change of 13% (15% among films), against a bar of 10% and 69% for predicting no change", "least_change_taken_as_resolved": "17%"}}}, "atoms_in_the_cell": {"O": 66, "Si": 30, "Y": 4}, "density_g_per_cm3": 2.585, "youngs_modulus_gpa": 59.151, "mean_coordination": 4.088, "mean_bond_length_angstrom": 1.703, "formation_energy_ev_per_atom": -3.033, "static_dielectric_constant": 5.075, "refractive_index": 1.53, "tauc_gap_ev": 6.789, "bulk_modulus_gpa": 41.083, "shear_modulus_gpa": 23.472, "electronic_dielectric_constant": 2.313, "hse06_gap_between_levels_at_gamma_ev": 5.714, "failures": [], "structure_from_the_learned_potential": {"cubic_cell_side_angstrom": 11.325, "positions_angstrom": {"O": [[10.12, 2.071, 1.64], [7.784, 9.224, 4.866], [8.084, 8.839, 0.182], [6.653, 0.285, 4.891], [6.857, 4.422, 0.378], [1.444, 2.632, 1.452], [5.274, 6.086, 1.329], [5.179, 1.262, 9.399], [4.988, 2.42, 4.239], [1.549, 6.711, 4.214], [9.894, 1.433, 8.92], [3.517, 10.732, 9.773], [8.415, 0.986, 6.811], [3.368, 0.775, 7.336], [5.028, 0.015, 0.56], [11.263, 3.305, 10.329], [1.183, 1.817, 8.633], [0.63, 9.033, 6.48], [3.113, 7.123, 0.789], [5.003, 7.929, 8.036], [9.731, 5.546, 7.786], [3.233, 7.969, 5.967], [0.523, 5.114, 1.003], [5.657, 4.641, 5.453], [5.323, 8.451, 10.547], [6.312, 4.152, 2.933], [3.961, 2.314, 2.022], [7.773, 6.166, 2.289], [8.739, 9.815, 2.531], [1.741, 9.314, 4.177], [0.315, 2.156, 3.757], [2.825, 8.239, 9.501], [2.717, 4.006, 3.689], [1.068, 10.042, 8.904], [7.975, 10.713, 8.892], [5.747, 9.955, 3.218], [8.327, 2.384, 11.073], [1.563, 2.475, 6.148], [10.387, 9.819, 4.516], [4.331, 6.089, 10.038], [10.635, 8.126, 8.514], [1.777, 9.903, 0.105], [5.377, 9.635, 5.974], [7.916, 5.817, 4.882], [10.197, 10.555, 7.575], [7.525, 1.621, 2.173], [0.799, 0.111, 5.431], [8.511, 6.853, 9.319], [11.182, 5.979, 9.95], [7.019, 5.793, 7.361], [7.412, 2.722, 5.044], [0.21, 0.659, 10.799], [9.389, 4.794, 0.019], [10.008, 5.005, 3.44], [5.757, 7.208, 5.611], [9.474, 7.549, 3.688], [2.737, 1.316, 4.085], [10.608, 9.639, 0.591], [0.619, 0.166, 1.956], [8.761, 0.048, 0.485], [7.837, 4.209, 9.263], [5.895, 1.783, 6.968], [3.831, 7.953, 3.429], [3.339, 4.331, 0.456], [3.593, 3.012, 7.985], [3.179, 1.75, 10.972]], "Si": [[0.453, 10.749, 0.508], [8.128, 3.943, 10.844], [6.614, 5.891, 5.8], [4.624, 1.695, 7.933], [4.332, 7.651, 9.538], [9.028, 9.855, 0.945], [0.56, 9.873, 5.095], [8.195, 5.483, 8.366], [9.103, 9.085, 3.914], [4.276, 0.583, 10.585], [4.751, 8.187, 6.412], [7.125, 1.417, 5.981], [2.314, 2.05, 7.528], [11.309, 9.452, 7.877], [3.498, 2.668, 3.587], [6.169, 3.54, 4.41], [2.577, 7.899, 4.417], [3.908, 5.847, 0.297], [2.938, 2.809, 0.823], [10.998, 4.763, 11.061], [6.6, 5.21, 1.751], [11.275, 1.817, 9.68], [2.292, 9.708, 9.892], [6.361, 9.997, 4.724], [8.673, 1.536, 1.081], [8.854, 6.06, 3.555], [10.186, 6.666, 8.921], [0.272, 1.741, 2.17], [1.325, 1.5, 4.872], [9.07, 0.265, 8.125]], "Y": [[0.828, 5.072, 3.124], [4.671, 8.403, 1.633], [7.282, 8.854, 9.612], [5.697, 0.75, 2.517]]}}, "structure_relaxed_by_dft": {"cubic_cell_side_angstrom": 11.313, "positions_angstrom": {"O": [[10.105, 2.058, 1.642], [7.779, 9.219, 4.873], [8.093, 8.815, 0.163], [6.656, 0.294, 4.889], [6.849, 4.431, 0.361], [1.436, 2.623, 1.443], [5.261, 6.085, 1.319], [5.186, 1.254, 9.398], [4.993, 2.407, 4.223], [1.543, 6.709, 4.224], [9.882, 1.43, 8.934], [3.515, 10.71, 9.737], [8.416, 0.999, 6.809], [3.373, 0.779, 7.327], [4.998, 11.293, 0.567], [11.261, 3.299, 10.327], [1.188, 1.802, 8.629], [0.629, 9.031, 6.478], [3.106, 7.125, 0.774], [4.997, 7.921, 8.028], [9.719, 5.532, 7.766], [3.228, 7.967, 5.959], [0.538, 5.104, 1.006], [5.63, 4.634, 5.428], [5.306, 8.441, 10.541], [6.298, 4.149, 2.914], [3.953, 2.301, 2.012], [7.77, 6.161, 2.277], [8.728, 9.792, 2.523], [1.739, 9.318, 4.172], [0.32, 2.171, 3.758], [2.814, 8.22, 9.483], [2.726, 4.006, 3.68], [1.046, 10.021, 8.92], [7.948, 10.707, 8.887], [5.743, 9.943, 3.216], [8.316, 2.375, 11.059], [1.574, 2.492, 6.151], [10.376, 9.819, 4.514], [4.327, 6.072, 10.019], [10.594, 8.117, 8.499], [1.807, 9.901, 0.12], [5.37, 9.634, 5.973], [7.897, 5.801, 4.863], [10.175, 10.547, 7.579], [7.508, 1.623, 2.173], [0.795, 0.127, 5.435], [8.491, 6.824, 9.309], [11.169, 5.976, 9.939], [7.007, 5.771, 7.339], [7.414, 2.737, 5.043], [0.226, 0.657, 10.804], [9.382, 4.784, 0.016], [10.0, 4.99, 3.428], [5.752, 7.208, 5.603], [9.464, 7.537, 3.698], [2.735, 1.317, 4.087], [10.613, 9.623, 0.594], [0.627, 0.161, 1.978], [8.753, 0.04, 0.486], [7.832, 4.185, 9.24], [5.897, 1.795, 6.962], [3.824, 7.956, 3.416], [3.337, 4.321, 0.45], [3.6, 3.016, 8.0], [3.17, 1.735, 10.952]], "Si": [[0.471, 10.735, 0.525], [8.12, 3.933, 10.824], [6.594, 5.878, 5.781], [4.63, 1.698, 7.934], [4.322, 7.634, 9.524], [9.03, 9.834, 0.939], [0.56, 9.876, 5.096], [8.182, 5.461, 8.344], [9.095, 9.076, 3.914], [4.267, 0.567, 10.567], [4.746, 8.185, 6.406], [7.127, 1.429, 5.976], [2.32, 2.057, 7.533], [11.285, 9.442, 7.875], [3.501, 2.662, 3.579], [6.167, 3.536, 4.389], [2.574, 7.902, 4.411], [3.902, 5.841, 0.294], [2.928, 2.8, 0.813], [10.994, 4.758, 11.053], [6.588, 5.216, 1.736], [11.271, 1.811, 9.68], [2.289, 9.689, 9.883], [6.357, 9.995, 4.725], [8.66, 1.528, 1.081], [8.845, 6.048, 3.545], [10.17, 6.651, 8.906], [0.269, 1.739, 2.175], [1.324, 1.516, 4.879], [9.053, 0.274, 8.13]], "Y": [[0.833, 5.074, 3.132], [4.631, 8.449, 1.61], [7.266, 8.844, 9.598], [5.685, 0.737, 2.505]]}}, "run_times": ["melt and quench on the learned potential PET-MAD-S 1.6 (with VASP's single points, to correct its pressure), 6 runs (100 atoms): 4,689 to 6,181 s each on 4 vCPUs (AMD EPYC, Intel Xeon).", "r²SCAN+rVV10 relaxation in VASP, 6 runs (100 atoms): 278 to 622 s each on 16 vCPUs (AMD EPYC, Intel Xeon).", "r²SCAN response to a field in VASP, 4 runs (100 atoms): 1,241 to 2,283 s each on 16 vCPUs (AMD EPYC, Intel Xeon).", "r²SCAN+rVV10 force constants in VASP, 4 runs (100 atoms): 629 to 836 s each on 16 vCPUs (AMD EPYC, Intel Xeon).", "r²SCAN+rVV10 elastic constants in VASP, 5 runs (100 atoms): 908 to 1,884 s each on 16 vCPUs (AMD EPYC, Intel Xeon).", "HSE06 levels in VASP, 4 runs (100 atoms): 142 to 246 s each on 16 vCPUs (AMD EPYC).", "r²SCAN optical spectrum in VASP, 4 runs (100 atoms): 540 to 704 s each on 16 vCPUs (AMD EPYC).", "r²SCAN response to a field in VASP (again, by damped steps, as the Born charges had missed their sum rule), 2 runs (100 atoms): 1,736 to 3,358 s each on 16 vCPUs (AMD EPYC, Intel Xeon).", "r²SCAN+rVV10 elastic constants in VASP, with no result: 735 s on 16 vCPUs (Intel Xeon)."]}